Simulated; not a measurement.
{"formula": "VIr7", "space_group": "Fm-3m", "property": "relaxed structure and formation energy", "method": {"name": "r²SCAN", "program": "dft", "known_error": "On magnetic metals in our tests, it missed measured formation enthalpies by 0.08 eV per atom and volumes by 2% on average. Its competing phases and elements may have used one too. Put on one zero, their energies agreed within 0.13 meV per atom in nine of ten, but about one magnetic run in fifty ended in another state."}, "notes": ["A learned potential took the relaxation's first steps, and DFT finished it. No distortion of lower symmetry was looked for, except any that an order of spins or orbitals brings, so the crystal may be unstable against one.", "The values with spin–orbit coupling rest on a further run, with no atom moved and the spins started along c. All the others leave it out.", "The hull is built from a list of measured and predicted phases of these elements, in the same method. Most of those were relaxed by a learned potential and then loosely by DFT, which in a few left the potential's cell as it was.", "In our tests the cohesive energies of 22 transition metals missed by 0.4 eV per atom on average, and a compound carries its elements' errors in proportion.", "The states at the Fermi level are averaged over about 0.1 eV.", "A label such as Ir1 counts that element's sites, in the structure's order.", "The formation energy is relative to bcc V and fcc Ir.", "Our list of phases has no other structure of this formula, so none was compared."], "caution": "Some of these results are doubtful; see the notes after them.", "values": {"formation_energy_eV_per_atom": -0.259, "energy_above_hull_meV_per_atom": 18, "cohesive_energy_eV_per_atom": 7.08, "band_gap_eV": 0.0, "states_at_fermi_level_per_eV_per_atom": 0.66, "unenhanced_sommerfeld_coefficient_mJ_per_K2_per_mol_of_atoms": 1.56, "density_g_per_cm3": 20.64, "volume_Å3_per_atom": 14.04, "magnetic_order": "ferromagnetic", "kind_of_order_is_decided_in_this_method": true, "net_moment_μB_per_formula_unit": 0.58, "formation_energy_with_spin_orbit_eV_per_atom": -0.258, "band_gap_with_spin_orbit_eV": 0.0, "states_at_fermi_level_with_spin_orbit_per_eV_per_atom": 0.65, "dimensions_of_bonding": 3, "is_polar": false, "nearest_neighbours_Å": {"Ir–Ir": 2.71, "V–Ir": 2.71}, "neighbours": {"V": "12 Ir at 2.71 Å [cuboctahedron]", "Ir1": "12 Ir at 2.71 Å [cuboctahedron]", "Ir2": "2 V at 2.71 Å and 10 Ir at 2.71 Å [cuboctahedron]"}, "lowest_mixture_of_other_formulas": [{"formula": "VIr3", "space_group": "P6_3/mmc", "share_of_atoms": 0.5, "formation_energy_eV_per_atom": -0.554, "structure_is_from": "the Materials Project"}, {"formula": "Ir", "share_of_atoms": 0.5}], "energy_above_that_mixture_meV_per_atom": 18}, "structure": {"cell": {"a": 7.659}, "sites": [["V", "4a", 0, 0, 0], ["Ir", "4b", 0.5, 0.5, 0.5], ["Ir", "24d", 0, 0.25, 0.25]], "relaxed_in": "r²SCAN", "before_relaxation": {"source": "a calculated one from the Alexandria database", "space_group": "Fm-3m", "cell": {"a": 7.711}, "sites": [["V", "4a", 0, 0, 0], ["Ir", "4b", 0.5, 0.5, 0.5], ["Ir", "24d", 0, 0.25, 0.25]]}}, "notes_on_the_results": {"notes": ["The VIr₃ in the mixture lies 19 meV per atom below a measured form, which is in space group Pm-3m (COD 1538096).", "The relaxed crystal is itself among the listed phases, one from Alexandria.", "DFT often gives a metal weak moments that the real one lacks, so this one's may not be real."]}, "run_times": {"relaxation_and_ground_state": ["The learned potential PET-OMat, first guess at the structure, which DFT may not use (8 atoms): 13 s on 4 vCPUs (AMD EPYC).", "r²SCAN single point, 8 runs: from 5 s (8 atoms, 7×7×7 k-mesh, light settings) to 26 s (16 atoms, 216 k-points, spin-polarised, light settings) on 4 vCPUs (AMD EPYC), summing to 1.7 min.", "r²SCAN single point, 3 runs (spin-polarised): from 10 s (16 atoms, 256 k-points, light settings) to 70 s (32 atoms, 128 k-points, light settings) on 16 vCPUs (AMD EPYC), summing to 1.7 min.", "r²SCAN relaxation, 2 runs (8 atoms, 7×7×7 k-mesh, spin-polarised, 4 steps): 15 s each on 4 vCPUs (AMD EPYC).", "r²SCAN single point, 2 runs (16 atoms, 500 k-points, spin-polarised): 82 s to 2.5 min each on 16 vCPUs (AMD EPYC).", "r²SCAN single point with band energies (8 atoms, 1,024 k-points, bands at 72 k-points, spin-polarised): 11 s on 16 vCPUs (AMD EPYC).", "r²SCAN single point with density of states (8 atoms, 6×6×6 k-mesh, 12×12×12 k-mesh for the density of states, spin-polarised): 12 s on 4 vCPUs (AMD EPYC).", "r²SCAN+SOC single point with density of states (8 atoms, 6×6×6 k-mesh, 12×12×12 k-mesh for the density of states): 95 s on 16 vCPUs (AMD EPYC).", "Together these used 2.1 vCPU-hours."]}}